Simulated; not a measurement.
{"formula": "C10H6OS2", "space_group": "P2_12_12_1", "property": "spin–orbit splittings at the band edges", "method": {"name": "r²SCAN with spin–orbit coupling", "program": "dft", "known_error": "In our tests on 11 semiconductors with no atom heavier than tellurium, r²SCAN's split-off energies were typically 5% under the measured ones (in Carrier and Wei, arXiv:cond-mat/0403409), while its gaps are usually too narrow, and its spin splittings have had only one test against measurement (Sakano et al., arXiv:1205.3005)."}, "notes": ["The bands, and so the gap, were made self-consistent with spin–orbit coupling, with no atom moved.", "Coordinates of k are in the reciprocal axes of the conventional cell.", "The remaining notes are on the crystal's structure and ground state.", "In a crystal of molecules, the gap in r²SCAN+rVV10 was typically 35 to 45% narrower than by G₀W₀ in our tests."], "structure": {"cell": {"a": 5.674, "b": 9.324, "c": 16.61}, "sites": [["C", "4a", -0.0016, 0.082, 0.4238], ["C", "4a", 0.0527, 0.2295, 0.8832], ["C", "4a", 0.0615, 0.4663, 0.0254], ["C", "4a", 0.06, 0.651, 0.679], ["C", "4a", 0.0801, 0.349, 0.2512], ["C", "4a", 0.1046, 0.9422, 0.5338], ["C", "4a", 0.1084, 0.8321, 0.5935], ["C", "4a", 0.2017, 0.4599, 0.2862], ["C", "4a", 0.2071, 0.1463, 0.4449], ["C", "4a", 0.2197, 0.2885, 0.1902], ["H", "4a", 0.095, 0.8157, 0.2313], ["H", "4a", 0.1086, 0.6166, 0.1265], ["H", "4a", 0.1439, 0.5287, 0.3345], ["H", "4a", 0.2197, 0.4026, 0.0316], ["H", "4a", 0.2262, 0.2143, 0.9084], ["H", "4a", 0.2061, 0.7634, 0.9169], ["O", "4a", 0.186, 0.1788, 0.1378], ["S", "4a", 0.0219, 0.5114, 0.7449], ["S", "4a", 0.1688, 0.9345, 0.0272]], "relaxed_in": "r²SCAN+rVV10", "starting_structure": "a measured one from the Crystallography Open Database"}, "values": {"r²SCAN_gap_without_the_coupling_eV": 2.61, "r²SCAN_gap_with_the_coupling_eV": 2.61, "valence_top_at": "near k = (0.33, 0, 0)", "conduction_bottom_at": "near k = (0.42, 0, 0)", "valence_spin_splitting_meV": 0, "conduction_spin_splitting_meV": 1}, "ground_state": {"method": "r²SCAN+rVV10", "program": "dft", "energy_above_hull_meV_per_atom": 268, "magnetic_order": "none"}, "notes_on_the_results": {"notes": ["Without the coupling, neither edge is a threefold level that lies clear of the other bands, so no split-off energy is given.", "Spins at the valence edge: the band's two branches lie within 1 meV of each other. The edge lies 0.185 Å⁻¹ from the zone-boundary point k = (0.5, 0, 0), where time reversal makes them meet, and 14 meV higher than the band there. That is more than the splitting, so the edge has been moved by something else, and no linear coefficient describes it.", "Spins at the conduction edge: the band's two branches lie within 1 meV of each other. The edge lies 0.092 Å⁻¹ from the zone-boundary point k = (0.5, 0, 0), where time reversal makes them meet, and 9.9 meV lower than the band there. That is more than the splitting, so the edge has been moved by something else, and no linear coefficient describes it."]}, "run_times": {"this_property": ["r²SCAN single point, 2 runs (76 atoms): 24 s (12 k-points) and 32 s (48 k-points) on 16 vCPUs (Intel Xeon).", "r²SCAN single point with band energies, 3 runs (76 atoms, 12 k-points): from 14 s (bands at 23 k-points) to 62 s (bands at 28 k-points) on 16 vCPUs, summing to 95 s.", "r²SCAN+SOC single point with band energies (76 atoms, 12 k-points, with a search for the band edges over many further k-points): 12 min on 16 vCPUs (Intel Xeon).", "Together these used 3.9 vCPU-hours."]}}